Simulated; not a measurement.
{"step": "CH3CH2C* → CH3CHC* + H*", "face": "HfSi(210)", "about": "Part of a network of reactions for the thermal atomic layer deposition of HfSi on itself. The slab was cut from the crystal at rev-vdW-DF2's lattice (a = 6.878, b = 3.778, c = 5.234 Å), and is 6.0 Å thick, with its lowest 42% of atoms held and Si outermost. In rev-vdW-DF2 it had the lowest surface energy of 39 endings of 9 low-index faces that aren't polar, each in its smallest cell, at chemical potentials midway between those of the film's equilibria with its two neighbouring solids. In rev-vdW-DF2's tests of this slab with Cl, CO and an adatom, a finer k-mesh than the energies' moved an energy of adsorption by up to 0.004 eV (0.2%), a wider cell (where the site was the same) by 0.009 eV (0.5%), and more held layers by 0.07 eV (4.1%), where the percentages are of those energies' mean size.", "method": "Plane-wave PAW DFT in our DFT code. rev-vdW-DF2 made the structures and vibrations, from starts that learned potentials proposed, and r²SCAN+rVV10, optB88-vdW and RPBE are single points on those structures. optB88-vdW is close kin to rev-vdW-DF2, so their agreement shows little, and RPBE has no dispersion, so it binds large fragments too weakly. A star marks what is adsorbed. Each fragment is alone in its cell on a clean face, where a film that grows is crowded and rough. Energies are electronic, with no zero-point energy unless they say so. The slab is Hf24Si24, with its lowest 20 atoms held, in a cell of 1.07 nm² by 22.5 Å, with a dipole correction. Its k-mesh is 2×2 shifted for structures and 3×3 for energies, which are extrapolated from a Gaussian smearing of 0.2 eV. Each energy had a search for lower electronic states. rev-vdW-DF2's also tested for a magnet, and the other methods have spin only where it found one. Wavenumbers are with the slab held still, so by the reduced mass the stretch of a bond to one of its atoms is too low, by up to about half where that atom is much the lighter. Reactants and products are each at their lowest found, and apart, from runs that aren't among those timed here. Atoms count as bonded within 1.22 times the sum of their covalent radii plus 0.1 Å, and hollows of different stacking aren't told apart.", "search": "The learned potential PET-MAD began 18 scans and 40 guesses with the bonds half made, and refined the lowest, which it also tried at 24 other places. Another learned potential climbed from 32 copies of the lowest tops. DFT tried 4 of the lowest paths, and a lower one may exist. Moves between sites and conformers are taken to be faster than the step. One calculator jumped between all these structures, which is the likely cause of any warning on its trajectory's energy.", "known_errors": ["Against 15 barriers of small molecules on Ru, Rh, Ir and NiAl, derived from measurements (three are those of functionals that match molecular beams, one of them RPBE), the mean absolute error was 0.41 eV (46% of the mean size) in rev-vdW-DF2, 0.50 (55%) in r²SCAN+rVV10, 0.35 (39%) in optB88-vdW and 0.16 (18%) in RPBE. On average rev-vdW-DF2 put the 7 from the gas 0.56 eV (77%) too low, the 5 splittings on the surface 0.29 eV (31%) too low and the 3 recombinations 0.28 eV (22%) too high. In rev-vdW-DF2, 29 differences between them of over 0.2 eV (0.87 on average) were 58% off, and 86% had the right sign. So rev-vdW-DF2 missed our pass mark (0.2 eV and 25%, with differences under 50% off and 85% right in sign). RPBE met it. Trends between faces are barely tested. No measured case had a halogen, a precursor or a large ligand, or was on Mo or a silicide.", "A random 162 steps were searched again on PET-MAD alone, about three times as hard and from another seed. In rev-vdW-DF2 its top was over 0.1 eV lower (about 14% of a typical barrier) in 24, and that much higher in 11. Only 10 of the lower ones were converged saddles that lead to the products, and those were at most 0.5 eV lower.", "As a test of the program alone, VASP made r²SCAN+rVV10 single points on the same structures for 1099 steps of smaller fragments without spin. Its barriers differed from our DFT code's by a mean 0.004 eV (0.6% of their mean size), and by at most 0.03."], "outcome": "The top is a saddle that was converged on DFT's forces, with a negative curvature along its mode. DFT relaxations from its two sides gave the structures before and after it. Those could stop at 0.05 eV/Å, so either may be a shelf and no true minimum.", "top_above_the_reactants_eV": {"rev-vdW-DF2": 0.53, "r²SCAN+rVV10": 0.59, "optB88-vdW": 0.58, "RPBE": 0.65, "range": "0.12 eV, 20% of their mean size (0.06 eV without RPBE)"}, "reaction_energy_eV": {"rev-vdW-DF2": 0.14, "r²SCAN+rVV10": 0.18, "optB88-vdW": 0.14, "RPBE": 0.22, "range": "0.08 eV, 47% of their mean size (0.04 eV without RPBE)", "signs": "agree"}, "rates": {"about": "By transition-state theory, at kT/h over the highest in free energy of the top and the two sides, with no tunnelling, diffusion or count of equivalent paths. Where two fragments meet, a constant is per site, and is to be multiplied by both coverages. The adsorbate's atoms vibrate harmonically on a rigid slab, with imaginary modes and those under 50 cm⁻¹ raised to that, which understates the entropy of what is loosely bound.", "°C": [200, 300, 400], "forward": {"rev-vdW-DF2_zero_point_change_to_the_top_eV": -0.15, "rev-vdW-DF2_prefactor_over_the_top_at_300_°C_per_s": "3.7e+12", "log10_rate_constant_per_s": {"rev-vdW-DF2": [8.4, 9.2, 9.7], "r²SCAN+rVV10": [7.8, 8.7, 9.3], "optB88-vdW": [7.9, 8.8, 9.4], "RPBE": [7.1, 8.1, 8.8], "range": [1.3, 1.1, 0.9], "range_without_RPBE": [0.6, 0.5, 0.4]}}, "backward": {"rev-vdW-DF2_zero_point_change_to_the_top_eV": -0.02, "rev-vdW-DF2_prefactor_over_the_top_at_300_°C_per_s": "4.0e+12", "log10_rate_constant_per_s": {"rev-vdW-DF2": [8.6, 9.3, 9.8], "r²SCAN+rVV10": [8.4, 9.2, 9.7], "optB88-vdW": [8.1, 8.9, 9.5], "RPBE": [8.2, 9.0, 9.5], "range": [0.5, 0.4, 0.3], "range_without_RPBE": [0.5, 0.4, 0.3]}}}, "in_rev-vdW-DF2": {"apart": {"CH3CH2C*": "C to 2 Hf and 1 Si; C to 1 Hf; H to 1 Hf", "CH3CHC*": "C to 2 Hf and 1 Si; C to 1 Hf", "H*": "H to 2 Hf"}, "along_the_path": {"before": {"eV_against_the_top_on_the_structures_mesh": -0.53, "parting_C2–H3_Å": 1.15, "bonded": "C to 2 Hf and 1 Si; C to 1 Hf; H to 1 Hf"}, "top": {"eV_against_the_top_on_the_structures_mesh": 0.0, "parting_C2–H3_Å": 1.66, "bonded": "C to 2 Hf and 1 Si; C to 1 Hf; H to 1 Hf"}, "after": {"eV_against_the_top_on_the_structures_mesh": -0.35, "parting_C2–H3_Å": 2.57, "bonded": "C to 2 Hf and 1 Si; C to 1 Hf; H to 2 Hf"}}, "at_the_top": {"bonds_to_the_slab_Å": {"C1–Si(s)": [1.91], "C1–Hf(s)": [2.19, 2.33], "C2–Hf(s)": [2.62], "H3–Hf(s)": [1.99]}, "own_bonds_Å": {"C1–C2": 1.42, "C2–H4": 1.1, "C2–C5": 1.51, "C5–H6": 1.1, "C5–H7": 1.1, "C5–H8": 1.1}, "bader_charge_e": -1.66, "bader_charges_e": {"C1": -1.35, "C2": -0.08, "H3": -0.3, "H4": 0.02, "C5": 0.02, "H6": 0.0, "H7": 0.0, "H8": 0.01}, "work_function_eV": {"clean": 4.4, "with_it": 4.11}, "d_band_centre_of_the_bonded_atoms_when_clean_eV": 1.42, "largest_move_of_a_slab_atom_Å": 0.2, "wavenumbers_cm-1": "945i 106 140 205 281 309 374 490 563 617 909 962 1043 1065 1224 1330 1345 1408 1425 1431 2918 2942 2977 3007", "structure_Å": "C1 0.00 0.00 0.87; C2 0.95 -0.58 1.76; H3 2.28 -0.98 0.83; H4 1.67 0.11 2.23; C5 0.62 -1.77 2.63; H6 1.50 -2.39 2.84; H7 -0.16 -2.40 2.17; H8 0.23 -1.40 3.60; Hf(s) 1.13 -1.20 -0.78; Hf(s) -1.82 0.15 -0.34; Si(s) 0.46 1.64 0.01"}}, "run_times": ["a search for a fragment's poses with the learned potential PET-MAD (56 atoms): 327 s on 16 vCPUs (Intel Xeon).", "a search for a step's saddles with the learned potential PET-MAD (56 atoms): 352 s on 16 vCPUs (Intel Xeon).", "rev-vdW-DF2 search for a saddle and its ends in our DFT code, with the learned potential PET-MAD choosing the steps, 2 runs (56 atoms): 381 to 1,538 s each on 16 vCPUs (AMD EPYC, Intel Xeon).", "rev-vdW-DF2 relaxation of a slab in our DFT code (48 atoms): 69 s on 16 vCPUs (Intel Xeon).", "rev-vdW-DF2 single point on a slab in our DFT code, with a search for lower electronic states, 3 runs (48 to 56 atoms): 25 to 253 s each on 16 vCPUs (Intel Xeon).", "r²SCAN+rVV10 single point on a slab in our DFT code, with a search for lower electronic states, 2 runs (48 to 56 atoms): 90 to 120 s each on 16 vCPUs (AMD EPYC).", "optB88-vdW single point on a slab in our DFT code, with a search for lower electronic states, 2 runs (48 to 56 atoms): 50 to 59 s each on 16 vCPUs (AMD EPYC, Intel Xeon).", "RPBE single point on a slab in our DFT code, with a search for lower electronic states, 2 runs (48 to 56 atoms): 24 to 27 s each on 16 vCPUs (AMD EPYC).", "searches for saddles and their ends with a learned potential, and not DFT (56 atoms): 15 s on one shared H100.", "rev-vdW-DF2 force constants of an adsorbate by finite differences in our DFT code, 2 runs (56 atoms): 282 to 326 s each on 16 vCPUs (AMD EPYC, Intel Xeon)."]}